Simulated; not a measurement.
{"formula": "SrGaPO", "space_group": "P6_3mc", "property": "piezoelectric response", "method": {"name": "r²SCAN, from the Berry phases and stresses of strained cells, the Born charges and the vibrations at Γ, at 0 K", "program": "dft", "known_error": "In our tests of r²SCAN on three crystals like wurtzite, d₃₃ was 2 to 20% from the measured one, and a soft crystal's coefficients, or those whose electrons' and atoms' parts largely cancel, can be much further off."}, "notes": ["The coefficients are the independent ones of one domain, in Voigt's notation, with x along a and y in the plane of a and b. e is for a held strain, and d for a free crystal. Both change sign in the inverted crystal.", "The remaining notes are on the crystal's structure and ground state.", "The gap in r²SCAN is typically 20 to 30% too narrow, by our tests."], "values": {"largest_longitudinal_e_C_per_m2": 0.51, "largest_longitudinal_d_pC_per_N": 5.2, "largest_shear_d_pC_per_N": 12.0, "size_of_hydrostatic_d_pC_per_N": 2.7, "largest_longitudinal_g_mV_m_per_N": 48.5, "largest_thickness_coupling_k2_percent": 1.9, "largest_shear_thickness_coupling_k2_percent": 5.0, "largest_clamped_film_e31f_C_per_m2": 0.47, "largest_harvesting_figure_GPa": 2.2, "e_C_per_m2": {"e15": 0.48, "e31": 0.39, "e33": -0.04}, "d_pC_per_N": {"d15": 12.0, "d31": 2.5, "d33": -2.3}, "elastic_constants_GPa": {"C11": 144, "C12": 51.5, "C13": 42.1, "C33": 107, "C44": 39.8}}, "structure": {"cell": {"a": 3.932, "c": 11.705}, "sites": [["Sr", "2b", "1/3", "2/3", 0], ["Ga", "2a", 0, 0, 0.2289], ["P", "2b", "1/3", "2/3", 0.2979], ["O", "2a", 0, 0, 0.0703]], "relaxed_in": "r²SCAN", "starting_structure": "a guess, made by putting other elements into another crystal's structure, and relaxing or resizing it with learned potentials"}, "ground_state": {"method": "r²SCAN", "program": "dft", "energy_above_hull_meV_per_atom": 0, "magnetic_order": "none"}, "notes_on_the_results": {"notes": ["The longitudinal e is largest in size along any direction 55° from c, at +0.51 C/m². Of that, −0.13 comes from the electrons with the atoms held, and +0.64 from the atoms' shifts, to which the vibration at 306 cm⁻¹ (68% P and 28% Ga, by kinetic energy) gives +0.35.", "A plate's most nearly longitudinal thickness vibration has a coupling k² of up to 1.9%, with the plate's normal along any direction 51° from c. Along it, the static permittivity with the cell held is 11.4, and the stiffness against stretching is 127 GPa. A shear thickness vibration's k² is up to 5.0%, with the normal along any direction normal to c. Its motion is along (x, y, z) = (0.00, 0.00, 1.00) if the normal lies along x, with an e of 0.48 C/m² in size and a stiffness at zero field of 39.8 GPa. The static permittivity along that normal is 12.1.", "In a film that its substrate holds in the plane, the transverse coefficient e₃₁,f, which is the charge on its faces for a stretch in the plane, is up to 0.47 C/m² in size, with the film's normal along any direction 57° from c. With that normal, e₃₁,f is −0.47 C/m² for a stretch along (x, y, z) = (−0.54, 0.00, 0.84) if the normal lies between x and z, against +0.03 for one across that. Of the −0.47, +0.31 comes from the electrons with the atoms held, and −0.78 from the atoms' shifts, to which the vibration at 306 cm⁻¹ (68% P and 28% Ga, by kinetic energy) gives −0.44. The harvesting figure e₃₁,f²/ε is up to 2.2 GPa, with the normal along any direction 56° from c, where the film's relative permittivity is 11.8.", "In size, the largest longitudinal d is 5.2 pC/N, along any direction 58° from c. The largest voltage coefficient g of a plate with electrodes on its faces, which is d over the free crystal's permittivity, both along its normal, is 48.5 mV m/N, along any direction 56° from c. The largest shear coefficient of any cut is 12.0 pC/N in size, with the field along any direction normal to c, and the shear in a plane that contains the field. The hydrostatic coefficient, which is the polarisation that an equal pressure on all sides gives, is 2.7 pC/N in size. For a field along the polar axis, in whichever sense gives the larger result, the least of the three principal strain coefficients is −2.3 pC/N."]}, "run_times": {"this_property": ["r²SCAN DFPT Γ-point phonons, permittivity and Born charges with their ground state (8 atoms, 147 k-points, 484-point k-mesh for the density and further k-points of its own for the field's response): 57 s on 16 vCPUs (AMD EPYC).", "r²SCAN single point with Berry-phase polarisation, 5 runs (8 atoms, 147 k-points): 15 to 35 s each on 4 vCPUs (AMD EPYC), summing to 1.8 min.", "Together these used 22 vCPU-minutes."]}}